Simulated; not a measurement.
{"material": "amorphous SiO₂/largely crystalline HfO₂ with an oxide layer of 75% Sn and 25% Tm", "family": "dipole layers between amorphous silica and largely crystalline hafnia", "design": {"dopant": "Sn", "codopant": "Tm", "share": 25}, "added_cations_1e14_per_cm2": {"Sn": 5.44, "Tm": 1.81}, "method": "Learned potentials made this structure. NEP89 quenched the two films, and PET-MAD relaxed them, and then, with every mass set to 25 u, melted the middle of the stack at 5000 K, held it at 3200 K for 4.5 ps, cooled it to 1400 K in 9 ps and then to 100 K, and relaxed it. r²SCAN in our DFT code at 500 eV (PAW, Γ point, dipole correction) then relaxed it for up to 12 steps, towards 0.12 eV/Å. Atoms tagged 0 stayed where the potentials put them, and those tagged 2 moved as one body. The undoped stacks' and crystalline oxides' values were calculated beforehand in our DFT code, with the same PAW files. A threshold shift is the vacuum step of a blank, which is the same stack with a layer of HfO₂, less this stack's. The learned potential is poor for open 4f shells, so it melted Lu in place of Tm, and only the DFT relaxation tells the two apart. There Tm is trivalent, with its 4f electrons held in the core, so their levels are left out of the gap.", "check_against_measurements": "This method missed its check: for six elements, differences between mean shifts were 0.32 V off, where 0.25 was allowed and predicting no change gives 0.44. That supports a large change's direction, and not its size. The other quantities are unchecked. No measured shift was compared for Sn. No measured shift was compared for Tm.", "limits": "There is no silicon channel, gate metal or fixed charge, and the layer was put at the interface by hand. The potentials have no explicit long-range electrostatics. PET-MAD's energies favour large dipoles more than r²SCAN's do, so it probably exaggerates differences between layers. The slab's free faces can set its gap. The melt's height is fixed by an assumed volume for each oxide, which the added thickness mostly repeats.", "note": "This is one small glass. Its step scatters from glass to glass by 0.6 to 1.2 V, depending on the layer, so only the mean of many is a prediction. A state's shares are as our DFT code divides it among the atoms, and another division would give other shares.", "caution": "Some of these results are doubtful; see the notes after them.", "zero_of_the_shifts": "The blank only adds HfO₂ to HfO₂, which should shift nothing, yet its vacuum step lies 0.26 ± 0.05 V from that of the stack with no layer, for an unknown cause. So the zero of these shifts is unsure by about that much, and those from the blank were mostly more negative than the measured ones. This layer's mean shift is negative from the blank and positive from the stack with no layer, so the calculation doesn't show which way it moves a threshold.", "threshold_shift_of_all_cells_V": {"mean": -0.07, "standard_error": 0.075, "cells": 117, "mean_from_the_stack_with_no_layer": 0.19}, "r2SCAN": {"vacuum_step_hafnia_less_silica_eV": -1.183, "slab_gap_eV": 3.252, "highest_filled_state_shares": {"O": 0.66, "Si": 0.01, "Hf": 0.02, "Sn": 0.31, "Tm": 0.0}, "lowest_empty_state_shares": {"O": 0.59, "Si": 0.02, "Hf": 0.05, "Sn": 0.32, "Tm": 0.02}, "threshold_shift_V": 0.167, "largest_force_left_eV_per_angstrom": 0.671, "dopants": {"Sn": {"effective_coordination_number": 4.48, "oxygen_bond_angstrom": 2.052, "share_of_its_oxygens_on_Si": 0.26, "share_of_its_oxygens_on_Hf": 0.58}, "Tm": {"effective_coordination_number": 4.9, "oxygen_bond_angstrom": 2.239, "share_of_its_oxygens_on_Si": 0.55, "share_of_its_oxygens_on_Hf": 0.64}}, "Si_O_Si_bridges": 43, "oxygens_on_one_Si": 10, "O_O_bonds": 1}, "structure_from_the_learned_potentials": {"cell_angstrom": [10.5, 10.5, 29.0], "elements": "O Si O O O Si Si Si Si O O Si O O O O Si O O O O O O Si O Si O O O O O Si O O O O Si O O Si O O Si O Si Si O O O Si Si Si Si O Si Si O Si O O O Si Si O O O O O O O O O O Hf O O O Hf Hf Hf O O O Hf O O O O Hf Hf Hf Hf O Hf Hf O O O O O Hf Hf O O O Hf Hf Hf O O O O O O O Hf O O O O O O O Hf O O Hf Hf Hf O O Hf O O O O Hf O O O O O O Hf Sn O O O O O O O O O O O Tm O O Sn Sn O O Sn Sn Sn Tm", "tags": "10011101111111000001100011010111011110101011100001010001110100000111000122221112212121111111212211222121222122221112111221121212211122112211221211111111111111111111111", "positions_angstrom": [[4.419, 8.746, 12.473], [4.524, 10.298, 5.745], [1.972, 4.996, 6.291], [3.323, 0.263, 9.485], [2.117, 4.605, 10.664], [1.004, 1.371, 10.295], [3.104, 3.962, 6.861], [0.052, 8.239, 12.387], [5.338, 9.528, 11.342], [1.67, 8.548, 12.681], [10.073, 7.484, 13.766], [3.108, 7.818, 12.96], [3.998, 2.744, 10.188], [3.196, 6.52, 12.004], [4.598, 0.019, 7.383], [3.506, 0.895, 5.082], [0.924, 6.164, 6.756], [7.426, 4.479, 6.138], [9.435, 8.549, 8.455], [1.307, 9.197, 9.354], [4.877, 0.591, 11.526], [1.912, 10.171, 6.686], [0.801, 6.593, 8.325], [9.848, 1.529, 6.089], [1.262, 5.168, 13.112], [7.289, 5.358, 12.138], [3.828, 8.836, 5.521], [1.67, 2.286, 16.422], [4.62, 3.964, 6.194], [1.588, 2.508, 9.266], [6.853, 9.269, 11.802], [0.22, 7.879, 9.261], [3.237, 8.404, 8.039], [6.869, 6.653, 12.98], [9.696, 4.589, 15.465], [3.6, 3.998, 12.733], [3.641, 1.254, 10.721], [7.57, 10.186, 7.338], [8.818, 4.856, 12.37], [2.565, 8.672, 6.565], [6.321, 4.09, 12.561], [9.697, 3.078, 6.496], [5.016, 3.904, 13.478], [9.505, 9.512, 12.356], [8.008, 10.099, 12.641], [2.15, 1.126, 5.965], [9.974, 0.565, 7.402], [9.91, 5.659, 6.372], [6.497, 2.114, 6.725], [2.762, 3.627, 9.569], [7.138, 0.727, 6.155], [8.507, 1.569, 10.609], [8.919, 4.444, 6.844], [8.658, 4.427, 8.462], [4.135, 9.626, 8.668], [7.344, 4.228, 9.395], [5.157, 9.046, 9.799], [2.525, 5.06, 12.145], [6.092, 4.233, 8.34], [2.17, 1.284, 11.456], [2.488, 2.455, 6.861], [8.942, 10.105, 8.22], [6.124, 3.7, 6.797], [1.508, 7.546, 6.082], [8.492, 1.073, 5.31], [7.142, 5.397, 10.496], [8.42, 0.311, 9.599], [10.451, 7.538, 10.868], [3.309, 4.565, 8.326], [6.03, 0.002, 5.209], [0.724, 1.404, 5.232], [10.082, 1.96, 10.77], [3.565, 2.603, 22.1], [5.316, 3.72, 22.382], [0.069, 5.13, 21.9], [5.309, 5.09, 23.85], [5.716, 7.116, 16.221], [6.965, 0.186, 19.918], [7.178, 5.363, 19.667], [7.068, 1.136, 23.491], [7.066, 10.38, 21.909], [3.559, 1.935, 18.368], [1.814, 10.34, 23.863], [5.345, 2.824, 18.641], [7.063, 7.854, 22.092], [5.274, 9.282, 20.148], [1.869, 9.084, 20.182], [0.015, 9.054, 18.315], [1.944, 8.175, 18.278], [3.595, 0.178, 19.817], [0.098, 5.18, 19.859], [1.65, 2.577, 18.466], [3.554, 5.13, 21.9], [8.827, 2.621, 18.58], [8.819, 3.718, 22.384], [8.812, 5.093, 23.852], [10.454, 4.049, 18.088], [5.572, 4.132, 20.122], [8.821, 10.341, 23.861], [5.316, 10.341, 23.864], [5.313, 8.971, 22.392], [3.951, 5.881, 16.158], [3.562, 10.379, 21.908], [1.313, 7.63, 16.333], [0.068, 2.603, 22.102], [3.559, 6.382, 23.485], [1.816, 3.721, 22.388], [0.005, 10.479, 19.78], [0.067, 10.381, 21.904], [0.062, 7.855, 22.095], [5.319, 2.283, 23.911], [1.808, 7.534, 23.915], [3.678, 7.063, 17.831], [5.161, 5.03, 14.664], [5.231, 1.339, 20.155], [3.567, 1.134, 23.491], [5.802, 1.773, 16.584], [1.609, 3.831, 20.139], [6.665, 7.102, 18.756], [1.818, 2.283, 23.918], [5.314, 7.531, 23.913], [1.124, 6.379, 18.685], [8.822, 3.952, 20.205], [7.061, 6.384, 23.48], [1.728, 1.108, 19.896], [7.058, 5.129, 21.896], [5.273, 8.384, 17.761], [8.814, 8.971, 22.388], [0.068, 1.132, 23.492], [8.535, 1.822, 16.307], [3.517, 9.591, 18.085], [8.56, 8.107, 18.379], [7.07, 2.604, 22.097], [8.809, 7.533, 23.912], [4.846, 4.283, 17.163], [9.362, 6.921, 16.837], [1.812, 8.971, 22.388], [3.561, 7.854, 22.101], [7.059, 1.742, 18.62], [5.218, 2.542, 14.312], [1.812, 5.091, 23.862], [8.817, 2.284, 23.918], [8.7, 9.189, 20.193], [0.062, 6.385, 23.485], [0.015, 1.575, 15.647], [0.446, 10.234, 15.204], [6.983, 9.655, 18.149], [3.657, 7.431, 14.443], [7.425, 9.969, 14.159], [2.195, 5.018, 16.235], [7.375, 4.16, 17.99], [8.531, 9.175, 16.431], [8.89, 1.213, 20.09], [10.45, 1.401, 18.147], [10.366, 2.3, 13.814], [0.492, 10.323, 9.828], [5.899, 8.003, 14.291], [8.979, 6.454, 19.593], [7.582, 2.788, 10.114], [10.144, 4.219, 13.604], [3.991, 1.166, 15.547], [7.976, 1.11, 12.072], [5.475, 9.645, 15.974], [7.205, 0.2, 16.2], [0.406, 5.631, 16.711], [10.172, 8.464, 15.535], [6.49, 3.763, 15.948]]}, "structure_after_r2SCAN": {"cell_angstrom": [10.5, 10.5, 29.0], "elements": "O Si O O O Si Si Si Si O O Si O O O O Si O O O O O O Si O Si O O O O O Si O O O O Si O O Si O O Si O Si Si O O O Si Si Si Si O Si Si O Si O O O Si Si O O O O O O O O O O Hf O O O Hf Hf Hf O O O Hf O O O O Hf Hf Hf Hf O Hf Hf O O O O O Hf Hf O O O Hf Hf Hf O O O O O O O Hf O O O O O O O Hf O O Hf Hf Hf O O Hf O O O O Hf O O O O O O Hf Sn O O O O O O O O O O O Tm O O Sn Sn O O Sn Sn Sn Tm", "tags": "10011101111111000001100011010111011110101011100001010001110100000111000122221112212121111111212211222121222122221112111221121212211122112211221211111111111111111111111", "positions_angstrom": [[4.351, 8.61, 12.372], [4.524, 10.298, 5.745], [1.972, 4.996, 6.291], [3.308, 0.245, 9.474], [2.13, 4.547, 10.63], [0.979, 1.364, 10.275], [3.104, 3.962, 6.861], [0.012, 8.208, 12.333], [5.29, 9.459, 11.324], [1.62, 8.529, 12.648], [9.998, 7.382, 13.64], [3.028, 7.75, 12.948], [3.988, 2.697, 10.204], [2.979, 6.382, 12.112], [4.598, 0.019, 7.383], [3.506, 0.895, 5.082], [0.924, 6.164, 6.756], [7.426, 4.479, 6.138], [9.435, 8.549, 8.455], [1.296, 9.172, 9.372], [4.808, 0.51, 11.552], [1.912, 10.171, 6.686], [0.801, 6.593, 8.325], [9.848, 1.529, 6.089], [0.757, 5.06, 12.768], [6.974, 5.279, 12.085], [3.828, 8.836, 5.521], [1.665, 2.081, 16.231], [4.62, 3.964, 6.194], [1.588, 2.474, 9.238], [6.808, 9.243, 11.775], [0.202, 7.863, 9.252], [3.237, 8.404, 8.039], [6.809, 6.64, 12.889], [9.59, 4.278, 15.362], [3.141, 3.875, 13.035], [3.607, 1.209, 10.728], [7.57, 10.186, 7.338], [8.057, 4.274, 12.843], [2.565, 8.672, 6.565], [5.57, 4.411, 11.999], [9.697, 3.078, 6.496], [4.766, 3.866, 13.29], [9.465, 9.477, 12.285], [7.979, 10.071, 12.582], [2.15, 1.126, 5.965], [9.974, 0.565, 7.402], [9.91, 5.659, 6.372], [6.497, 2.114, 6.725], [2.774, 3.585, 9.551], [7.138, 0.727, 6.155], [8.481, 1.551, 10.587], [8.919, 4.444, 6.844], [8.658, 4.427, 8.462], [4.135, 9.626, 8.668], [7.352, 4.208, 9.381], [5.171, 9.033, 9.762], [2.253, 4.949, 12.171], [6.092, 4.233, 8.34], [2.131, 1.254, 11.441], [2.488, 2.455, 6.861], [8.942, 10.105, 8.22], [6.124, 3.7, 6.797], [1.508, 7.546, 6.082], [8.492, 1.073, 5.31], [7.327, 5.377, 10.496], [8.407, 0.285, 9.598], [10.423, 7.492, 10.83], [3.309, 4.565, 8.326], [6.03, 0.002, 5.209], [0.724, 1.404, 5.232], [10.052, 1.978, 10.729], [3.539, 2.248, 21.874], [5.289, 3.365, 22.155], [0.042, 4.775, 21.673], [5.282, 4.736, 23.624], [5.683, 6.919, 16.117], [6.974, -0.124, 19.706], [7.158, 5.03, 19.476], [7.042, 0.782, 23.265], [7.04, 10.025, 21.683], [3.575, 1.665, 18.167], [1.788, 9.986, 23.637], [5.379, 2.529, 18.339], [7.036, 7.499, 21.866], [5.239, 8.95, 19.904], [1.789, 8.744, 19.979], [-0.029, 8.754, 18.083], [1.925, 7.863, 18.095], [3.596, -0.089, 19.615], [0.067, 4.85, 19.64], [1.659, 2.265, 18.281], [3.527, 4.776, 21.673], [8.816, 2.293, 18.349], [8.793, 3.364, 22.158], [8.786, 4.738, 23.625], [10.437, 3.734, 17.876], [5.56, 3.782, 19.868], [8.794, 9.986, 23.635], [5.29, 9.986, 23.638], [5.287, 8.616, 22.165], [3.956, 5.63, 16.048], [3.536, 10.024, 21.681], [1.315, 7.389, 16.161], [0.042, 2.249, 21.876], [3.533, 6.027, 23.259], [1.79, 3.366, 22.162], [-0.004, 10.152, 19.562], [0.041, 10.026, 21.677], [0.035, 7.5, 21.869], [5.293, 1.929, 23.684], [1.782, 7.179, 23.688], [3.663, 6.748, 17.74], [5.172, 4.911, 14.49], [5.269, 1.027, 19.902], [3.54, 0.779, 23.265], [5.85, 1.631, 16.231], [1.587, 3.507, 19.93], [6.633, 6.774, 18.613], [1.792, 1.928, 23.692], [5.287, 7.176, 23.687], [1.111, 6.044, 18.462], [8.802, 3.617, 19.983], [7.034, 6.029, 23.254], [1.727, 0.78, 19.696], [7.032, 4.775, 21.669], [5.225, 8.117, 17.693], [8.787, 8.617, 22.161], [0.041, 0.778, 23.265], [8.586, 1.572, 16.144], [3.469, 9.299, 17.912], [8.524, 7.766, 18.187], [7.043, 2.25, 21.871], [8.783, 7.179, 23.686], [4.869, 4.023, 16.906], [9.364, 6.636, 16.646], [1.785, 8.617, 22.162], [3.535, 7.5, 21.874], [7.06, 1.337, 18.276], [5.3, 2.475, 13.927], [1.786, 4.737, 23.635], [8.79, 1.929, 23.692], [8.694, 8.86, 19.987], [0.035, 6.031, 23.258], [0.036, 1.342, 15.466], [0.446, 10.005, 15.06], [6.988, 9.302, 17.982], [3.631, 7.377, 14.405], [7.402, 9.967, 14.088], [2.176, 4.829, 15.922], [7.34, 3.826, 17.783], [8.46, 8.88, 16.223], [8.854, 0.899, 19.869], [10.46, 1.086, 17.964], [10.306, 2.04, 13.63], [0.476, 10.326, 9.794], [5.824, 7.916, 14.251], [8.961, 6.12, 19.374], [7.544, 2.753, 10.076], [9.868, 3.912, 13.476], [4.135, 0.996, 15.148], [7.942, 1.093, 12.039], [5.451, 9.517, 15.873], [7.221, -0.004, 16.105], [0.394, 5.338, 16.509], [10.175, 8.253, 15.44], [6.592, 3.599, 15.623]]}, "notes_on_the_results": {"known_limit": "Where our DFT code holds a lanthanide's 4f shell in the core, it uses pslibrary's PAW files with an added f projector. That projector was set by agreement with VASP, so a repeat in VASP isn't wholly independent. "}, "run_times": ["melt and quench of 2 cells with the learned potential PET-MAD, 64 runs (167 atoms): 2,134 to 5,450 s each on 4 vCPUs (AMD EPYC, Intel Xeon).", "r²SCAN relaxation in our DFT code, 127 runs (167 atoms): 148 to 1,973 s each on 16 vCPUs (AMD EPYC, Intel Xeon).", "HSE06 single point in our DFT code, 4 runs (167 atoms): 492 to 807 s each on 16 vCPUs (AMD EPYC)."]}